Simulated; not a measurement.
{"material": "amorphous Sc₂O₃ on InGaSb₂", "family": "amorphous insulators on silicon, germanium and other cubic channels", "design": {"channel": "InGaSb2", "host": "Sc", "guest": null, "share": 0.1, "nitrogen": 0}, "what": "one periodic stack of amorphous Sc₂O₃ and InGaSb₂(001), with two interfaces", "formula": "Ga24In24Sc70O117Sb40", "method": "A stack is periodic, with two abrupt interfaces on InGaSb₂(001), and has no native oxide, interlayer, hydrogen or fixed charge. Both of the channel's faces end in Ga and In. The insulator has just enough extra anions to take the electrons of the faces' cut bonds. The channel is an unstrained, ordered cell of eight atoms, and not a random alloy. The insulator was melted and quenched between the faces by the learned potential PET-MAD, with every mass set to 25 u, under restraints that keep the channel whole, its back bonds free of anions, the anions apart and the film unpolarised. Then r²SCAN relaxed it for up to about eight steps at one k-point, with the channel's inner planes held, and lined up the two sides by the potentials at their atoms. The insulator's edges are medians over 6 cells of the glass alone, which PET-MAD quenched and r²SCAN relaxed. They are from PBE0 with 1/ε∞ of exact exchange, in one snapshot of PET-MAD's zero-point and 300 K vibrations. The channel's edges are HSE06's at r²SCAN's lattice, with the valence edge raised as spin–orbit coupling raises r²SCAN's. The code is our DFT code, but for the channel's lattice and spin–orbit shift and the glass's ε∞, which are VASP's.", "check_against_measurements": {"summary": "This method failed its check, against internal photoemission from one group on 12 channels and photoemission from seven groups on silicon. Between channels, a change in the insulator's conduction edge over the channel's valence edge was 0.68 eV off (root mean square), where 0.5 was allowed and predicting no change gives 0.70. A change of insulator was 0.69 eV off for electrons, against 0.64, and 0.87 for holes, against 0.92. Without silica, both were about twice as far off as predicting no change. Against internal photoemission, the conduction edges of insulators other than silica lay 0.5 eV too low on silicon, on average, and 0.5 eV too high on germanium. Barriers for holes were 0.7 eV too high on average, and Al₂O₃'s and HfO₂'s on silicon 0.9 to 2.3 eV too high. Nine of the alloy channels weren't compared, SiGe among them. The channel's gap, which the barrier for electrons subtracts, is unchecked, as are the density, the permittivity and the bonds.", "properties": {}}, "caveats": ["The potential feels no long-range field, and it sets where the ions near the interface end up, and so the interface's dipole. Melting eight pairs again in r²SCAN moved their mean barriers by up to 0.7 eV, and the standard errors leave that out.", "A stack has a gap if r²SCAN gives it over 0.3 eV at its one k-point. The others are averaged in, and the mean is unsound if they are the majority.", "By our own rule, a cell is partly crystallised if its cations' strongest Bragg peak is over half a perfect crystal's. Glassy ones have 0.15 to 0.4 of it, and some lie between.", "The hybrid's gaps of these glasses can miss those of real films by about 2 eV either way. Silica's is 9.9 eV against a measured 8.9 (Afanas'ev and Stesmans, 2000)."], "caution": "Some of these results are doubtful; see the notes after them.", "this_stack": {"electron_barrier_ev": 2.813, "hole_barrier_ev": 2.844, "r2scan_gap_at_one_k_point_ev": 1.039}, "mean_of_all_stacks": {"electron_barrier_ev": 2.863, "hole_barrier_ev": 2.794, "percent_with_a_gap": 90.0}, "partly_crystallised": false, "strongest_bragg_peak_of_the_cations": 0.186, "mean_atom_of_the_channel_faces": {"bonds_to_insulator_anions": 2.188, "bonds_to_insulator_cations": 0.188, "bonds_along_the_face": 0.0, "share_with_under_four_bonds": 0.0}, "largest_force_left_ev_angstrom": 0.396, "quench_ps": 14.1, "structure_from_learned_potential": {"lattice_angstrom": [[12.697, 0.0, 0.0], [0.0, 12.697, 0.0], [0.0, 0.0, 34.279]], "sites_fractional": [["Ga", 0.037, 0.0326, 0.4639], ["In", 0.2852, 0.2685, 0.4656], ["Ga", 0.03, 0.5101, 0.4649], ["In", 0.2449, 0.7327, 0.4639], ["Ga", 0.4827, 0.9521, 0.4636], ["In", 0.7615, 0.2396, 0.4774], ["Ga", 0.4943, 0.4695, 0.4621], ["In", 0.7763, 0.7396, 0.4701], ["Sb", 0.1243, 0.3679, 0.4199], ["Sb", 0.3947, 0.1152, 0.4213], ["Sb", 0.1166, 0.8729, 0.4202], ["Sb", 0.3929, 0.6182, 0.419], ["Sb", 0.628, 0.3573, 0.4203], ["Sb", 0.89, 0.1305, 0.4202], ["Sb", 0.6284, 0.858, 0.4199], ["Sb", 0.8933, 0.6171, 0.4167], ["Ga", 0.0014, 0.2522, 0.3713], ["In", 0.251, 0.9997, 0.3731], ["Ga", 0.9999, 0.7509, 0.3712], ["In", 0.2516, 0.5001, 0.3721], ["Ga", 0.5017, 0.2457, 0.3719], ["In", 0.7509, 0.0003, 0.3732], ["Ga", 0.5027, 0.749, 0.3716], ["In", 0.75, 0.4973, 0.372], ["Sb", 0.1164, 0.125, 0.3241], ["Sb", 0.3836, 0.375, 0.3241], ["Sb", 0.1164, 0.625, 0.3241], ["Sb", 0.3836, 0.875, 0.3241], ["Sb", 0.6164, 0.125, 0.3241], ["Sb", 0.8836, 0.375, 0.3241], ["Sb", 0.6164, 0.625, 0.3241], ["Sb", 0.8836, 0.875, 0.3241], ["Ga", 0.0, 0.0, 0.2778], ["In", 0.25, 0.25, 0.2778], ["Ga", 0.0, 0.5, 0.2778], ["In", 0.25, 0.75, 0.2778], ["Ga", 0.5, 0.0, 0.2778], ["In", 0.75, 0.25, 0.2778], ["Ga", 0.5, 0.5, 0.2778], ["In", 0.75, 0.75, 0.2778], ["Sb", 0.1164, 0.375, 0.2315], ["Sb", 0.3836, 0.125, 0.2315], ["Sb", 0.1164, 0.875, 0.2315], ["Sb", 0.3836, 0.625, 0.2315], ["Sb", 0.6164, 0.375, 0.2315], ["Sb", 0.8836, 0.125, 0.2315], ["Sb", 0.6164, 0.875, 0.2315], ["Sb", 0.8836, 0.625, 0.2315], ["Ga", 0.0, 0.25, 0.1852], ["In", 0.25, 0.0, 0.1852], ["Ga", 0.0, 0.75, 0.1852], ["In", 0.25, 0.5, 0.1852], ["Ga", 0.5, 0.25, 0.1852], ["In", 0.75, 0.0, 0.1852], ["Ga", 0.5, 0.75, 0.1852], ["In", 0.75, 0.5, 0.1852], ["Sb", 0.1164, 0.125, 0.1389], ["Sb", 0.3836, 0.375, 0.1389], ["Sb", 0.1164, 0.625, 0.1389], ["Sb", 0.3836, 0.875, 0.1389], ["Sb", 0.6164, 0.125, 0.1389], ["Sb", 0.8836, 0.375, 0.1389], ["Sb", 0.6164, 0.625, 0.1389], ["Sb", 0.8836, 0.875, 0.1389], ["Ga", 0.9952, 0.0028, 0.0956], ["In", 0.2479, 0.2556, 0.0897], ["Ga", 0.0001, 0.5001, 0.0903], ["In", 0.2582, 0.7452, 0.0925], ["Ga", 0.5013, 0.9951, 0.0911], ["In", 0.7478, 0.2548, 0.0915], ["Ga", 0.5027, 0.4946, 0.0917], ["In", 0.7533, 0.7501, 0.0907], ["Sb", 0.1162, 0.3846, 0.0383], ["Sb", 0.3794, 0.1187, 0.0463], ["Sb", 0.1264, 0.8911, 0.0539], ["Sb", 0.3868, 0.6154, 0.0443], ["Sb", 0.6216, 0.3799, 0.041], ["Sb", 0.8833, 0.123, 0.048], ["Sb", 0.6221, 0.8736, 0.0422], ["Sb", 0.8946, 0.6327, 0.043], ["Ga", 0.0136, 0.2256, 0.0007], ["In", 0.2198, 0.025, 0.9984], ["Ga", 0.0324, 0.7671, 0.0057], ["In", 0.2228, 0.5455, 0.9905], ["Ga", 0.5135, 0.2251, 0.0029], ["In", 0.7371, 0.0251, 0.9969], ["Ga", 0.5299, 0.7161, 0.9996], ["In", 0.742, 0.5323, 0.9952], ["Sc", 0.285, 0.7671, 0.8466], ["O", 0.1636, 0.027, 0.6988], ["O", 0.1918, 0.5046, 0.5843], ["O", 0.2215, 0.059, 0.7766], ["O", 0.5986, 0.7573, 0.8923], ["O", 0.5995, 0.3793, 0.5835], ["O", 0.6345, 0.6458, 0.9722], ["O", 0.9586, 0.4773, 0.5109], ["Sc", 0.5049, 0.8609, 0.9179], ["Sc", 0.0405, 0.7345, 0.9208], ["Sc", 0.6731, 0.7294, 0.5558], ["O", 0.1721, 0.9664, 0.625], ["O", 0.7425, 0.6344, 0.722], ["O", 0.7454, 0.7243, 0.6532], ["O", 0.0616, 0.2014, 0.8074], ["Sc", 0.2124, 0.946, 0.8992], ["O", 0.7321, 0.9855, 0.6543], ["O", 0.2446, 0.9099, 0.9569], ["O", 0.5691, 0.0478, 0.5863], ["O", 0.6575, 0.8627, 0.5873], ["O", 0.5134, 0.01, 0.8974], ["O", 0.9416, 0.2461, 0.9541], ["Sc", 0.2713, 0.9416, 0.7343], ["Sc", 0.2982, 0.0334, 0.6529], ["O", 0.541, 0.2851, 0.6705], ["O", 0.1276, 0.4734, 0.6622], ["O", 0.6125, 0.1253, 0.9811], ["O", 0.969, 0.0825, 0.6482], ["O", 0.6048, 0.327, 0.8198], ["O", 0.3863, 0.3879, 0.4838], ["O", 0.0112, 0.6013, 0.8939], ["Sc", 0.5922, 0.3777, 0.8744], ["O", 0.6494, 0.5997, 0.5893], ["O", 0.1858, 0.1921, 0.6341], ["O", 0.4852, 0.2313, 0.5487], ["Sc", 0.6161, 0.6776, 0.6833], ["O", 0.7989, 0.6158, 0.8655], ["O", 0.3817, 0.7355, 0.7261], ["O", 0.5838, 0.54, 0.8824], ["Sc", 0.6783, 0.4831, 0.5461], ["Sc", 0.0081, 0.7441, 0.6122], ["O", 0.4694, 0.9732, 0.6522], ["Sc", 0.1685, 0.6073, 0.5409], ["O", 0.9406, 0.5984, 0.6418], ["O", 0.2455, 0.3066, 0.7194], ["Sc", 0.5454, 0.1508, 0.9272], ["O", 0.1199, 0.1443, 0.9766], ["Sc", 0.9106, 0.862, 0.5377], ["O", 0.8087, 0.0367, 0.9428], ["Sc", 0.3904, 0.8163, 0.5326], ["Sc", 0.6871, 0.6277, 0.9104], ["Sc", 0.2902, 0.7561, 0.9429], ["Sc", 0.8124, 0.2172, 0.918], ["O", 0.0444, 0.8592, 0.5717], ["O", 0.7329, 0.1262, 0.5255], ["Sc", 0.703, 0.2974, 0.6743], ["O", 0.9679, 0.7041, 0.7259], ["Sc", 0.7203, 0.6513, 0.7804], ["Sc", 0.159, 0.978, 0.5701], ["O", 0.0451, 0.2391, 0.7248], ["Sc", 0.8493, 0.7656, 0.6985], ["O", 0.3355, 0.6317, 0.6441], ["O", 0.1709, 0.8406, 0.7555], ["Sc", 0.8982, 0.6125, 0.5362], ["O", 0.3632, 0.8503, 0.8957], ["O", 0.9978, 0.0195, 0.7689], ["O", 0.8298, 0.985, 0.578], ["Sc", 0.2615, 0.7157, 0.6866], ["O", 0.1803, 0.6816, 0.8179], ["Sc", 0.9016, 0.1086, 0.5441], ["O", 0.925, 0.7398, 0.5026], ["O", 0.218, 0.468, 0.8606], ["O", 0.8383, 0.4947, 0.5755], ["O", 0.877, 0.2992, 0.7949], ["O", 0.6515, 0.2482, 0.9058], ["Sc", 0.645, 0.2337, 0.5654], ["O", 0.5847, 0.7876, 0.7238], ["O", 0.7963, 0.1744, 0.6858], ["O", 0.5446, 0.548, 0.6571], ["O", 0.7624, 0.4481, 0.6601], ["O", 0.7197, 0.3559, 0.7287], ["Sc", 0.9458, 0.168, 0.7638], ["O", 0.4327, 0.8186, 0.8242], ["O", 0.2843, 0.2611, 0.8171], ["Sc", 0.0545, 0.1645, 0.919], ["O", 0.9911, 0.8298, 0.8032], ["O", 0.5706, 0.6607, 0.796], ["O", 0.8747, 0.2102, 0.5896], ["O", 0.3037, 0.88, 0.6809], ["O", 0.2591, 0.3025, 0.5407], ["Sc", 0.1839, 0.1601, 0.73], ["O", 0.4169, 0.4893, 0.59], ["Sc", 0.2789, 0.4924, 0.6308], ["Sc", 0.6726, 0.981, 0.5431], ["O", 0.1346, 0.6909, 0.9753], ["Sc", 0.8134, 0.108, 0.6307], ["Sc", 0.4136, 0.9911, 0.8501], ["O", 0.7882, 0.4987, 0.7813], ["O", 0.2951, 0.0707, 0.8757], ["O", 0.0049, 0.427, 0.8447], ["Sc", 0.2929, 0.2377, 0.5984], ["Sc", 0.4773, 0.7761, 0.7678], ["Sc", 0.5494, 0.1114, 0.6452], ["Sc", 0.0354, 0.2001, 0.6169], ["Sc", 0.9071, 0.3534, 0.5502], ["O", 0.119, 0.7196, 0.6534], ["O", 0.738, 0.6218, 0.5165], ["O", 0.7937, 0.5256, 0.9374], ["O", 0.8445, 0.7411, 0.5801], ["Sc", 0.4294, 0.076, 0.5568], ["O", 0.9704, 0.8331, 0.963], ["O", 0.034, 0.6263, 0.5704], ["Sc", 0.1074, 0.9321, 0.7954], ["O", 0.4536, 0.2534, 0.754], ["Sc", 0.1338, 0.2015, 0.5294], ["Sc", 0.5102, 0.8847, 0.6053], ["O", 0.1798, 0.7703, 0.8987], ["O", 0.3752, 0.6342, 0.8631], ["Sc", 0.1087, 0.3863, 0.7197], ["O", 0.957, 0.9914, 0.5069], ["Sc", 0.9537, 0.2684, 0.8481], ["O", 0.5015, 0.7428, 0.5642], ["Sc", 0.4356, 0.3836, 0.5404], ["Sc", 0.2058, 0.1355, 0.8313], ["Sc", 0.5121, 0.4084, 0.6318], ["O", 0.8158, 0.8974, 0.7248], ["Sc", 0.3883, 0.2733, 0.699], ["O", 0.4605, 0.1038, 0.8123], ["O", 0.9692, 0.2377, 0.5177], ["O", 0.9842, 0.6121, 0.807], ["O", 0.3995, 0.1388, 0.6204], ["Sc", 0.478, 0.6329, 0.6111], ["O", 0.452, 0.2435, 0.9556], ["O", 0.3744, 0.9229, 0.5745], ["Sc", 0.1027, 0.571, 0.8472], ["O", 0.5211, 0.9848, 0.5153], ["O", 0.2136, 0.915, 0.8395], ["Sc", 0.8838, 0.4974, 0.8889], ["O", 0.3496, 0.116, 0.7058], ["O", 0.9321, 0.8186, 0.887], ["O", 0.9166, 0.1472, 0.8845], ["O", 0.9614, 0.4736, 0.7245], ["Sc", 0.4641, 0.8591, 0.6926], ["Sc", 0.519, 0.6768, 0.8504], ["Sc", 0.9261, 0.9441, 0.9223], ["O", 0.9321, 0.8457, 0.6524], ["Sc", 0.7289, 0.3495, 0.7852], ["O", 0.1107, 0.4247, 0.7776], ["O", 0.0587, 0.1055, 0.5693], ["Sc", 0.8994, 0.7307, 0.8382], ["O", 0.0254, 0.3494, 0.592], ["Sc", 0.0876, 0.705, 0.7683], ["Sc", 0.7391, 0.0434, 0.7124], ["O", 0.1405, 0.5917, 0.4842], ["O", 0.7476, 0.3364, 0.5289], ["O", 0.3038, 0.5793, 0.9394], ["O", 0.1461, 0.1161, 0.4829], ["O", 0.8033, 0.076, 0.7665], ["O", 0.5869, 0.083, 0.7098], ["O", 0.516, 0.7647, 0.6465], ["Sc", 0.7877, 0.8668, 0.6208], ["Sc", 0.3502, 0.4973, 0.8881], ["O", 0.3775, 0.8568, 0.477], ["O", 0.7888, 0.7791, 0.8011], ["O", 0.356, 0.3545, 0.6436], ["O", 0.8374, 0.3451, 0.8829], ["O", 0.7362, 0.8505, 0.5165], ["O", 0.4443, 0.7837, 0.9639], ["O", 0.4294, 0.9353, 0.7483], ["Sc", 0.0462, 0.4941, 0.6096], ["Sc", 0.1594, 0.3524, 0.8269], ["Sc", 0.0468, 0.6081, 0.6886], ["Sc", 0.4459, 0.2648, 0.8121], ["Sc", 0.8048, 0.4867, 0.7155], ["Sc", 0.7876, 0.5742, 0.6233], ["O", 0.5461, 0.4805, 0.5132], ["O", 0.6764, 0.1986, 0.6222], ["O", 0.1156, 0.2431, 0.8753], ["O", 0.2628, 0.7281, 0.5285], ["O", 0.1687, 0.6298, 0.7247], ["Sc", 0.867, 0.9272, 0.7767], ["O", 0.0686, 0.0071, 0.911], ["Sc", 0.0531, 0.9619, 0.6626], ["O", 0.4405, 0.369, 0.8683], ["Sc", 0.4724, 0.0921, 0.749], ["Sc", 0.9555, 0.4634, 0.7868], ["O", 0.2652, 0.1024, 0.5585]]}, "structure_after_r2scan": {"lattice_angstrom": [[12.697, 0.0, 0.0], [0.0, 12.697, 0.0], [0.0, 0.0, 34.279]], "sites_fractional": [["Ga", 0.0109, 0.018, 0.4583], ["In", 0.2883, 0.2809, 0.4715], ["Ga", 0.0199, 0.5092, 0.4635], ["In", 0.2349, 0.7237, 0.462], ["Ga", 0.4775, 0.9541, 0.4591], ["In", 0.769, 0.2458, 0.4778], ["Ga", 0.4902, 0.4745, 0.4634], ["In", 0.7707, 0.7392, 0.4682], ["Sb", 0.1207, 0.3622, 0.4212], ["Sb", 0.3842, 0.1225, 0.4225], ["Sb", 0.1096, 0.8653, 0.4189], ["Sb", 0.3892, 0.618, 0.4183], ["Sb", 0.6238, 0.3568, 0.4225], ["Sb", 0.8778, 0.1317, 0.4161], ["Sb", 0.6233, 0.8557, 0.4176], ["Sb", 0.8878, 0.6165, 0.4154], ["Ga", 0.0002, 0.2505, 0.3707], ["In", 0.2463, 0.9984, 0.3743], ["Ga", 0.9969, 0.747, 0.3699], ["In", 0.2471, 0.4951, 0.3728], ["Ga", 0.4995, 0.2442, 0.3727], ["In", 0.7458, 0.9967, 0.372], ["Ga", 0.4991, 0.7467, 0.3704], ["In", 0.745, 0.4928, 0.3724], ["Sb", 0.1164, 0.125, 0.3241], ["Sb", 0.3836, 0.375, 0.3241], ["Sb", 0.1164, 0.625, 0.3241], ["Sb", 0.3836, 0.875, 0.3241], ["Sb", 0.6164, 0.125, 0.3241], ["Sb", 0.8836, 0.375, 0.3241], ["Sb", 0.6164, 0.625, 0.3241], ["Sb", 0.8836, 0.875, 0.3241], ["Ga", 0.0, 0.0, 0.2778], ["In", 0.25, 0.25, 0.2778], ["Ga", 0.0, 0.5, 0.2778], ["In", 0.25, 0.75, 0.2778], ["Ga", 0.5, 0.0, 0.2778], ["In", 0.75, 0.25, 0.2778], ["Ga", 0.5, 0.5, 0.2778], ["In", 0.75, 0.75, 0.2778], ["Sb", 0.1164, 0.375, 0.2315], ["Sb", 0.3836, 0.125, 0.2315], ["Sb", 0.1164, 0.875, 0.2315], ["Sb", 0.3836, 0.625, 0.2315], ["Sb", 0.6164, 0.375, 0.2315], ["Sb", 0.8836, 0.125, 0.2315], ["Sb", 0.6164, 0.875, 0.2315], ["Sb", 0.8836, 0.625, 0.2315], ["Ga", 0.0, 0.25, 0.1852], ["In", 0.25, 0.0, 0.1852], ["Ga", 0.0, 0.75, 0.1852], ["In", 0.25, 0.5, 0.1852], ["Ga", 0.5, 0.25, 0.1852], ["In", 0.75, 0.0, 0.1852], ["Ga", 0.5, 0.75, 0.1852], ["In", 0.75, 0.5, 0.1852], ["Sb", 0.1164, 0.125, 0.1389], ["Sb", 0.3836, 0.375, 0.1389], ["Sb", 0.1164, 0.625, 0.1389], ["Sb", 0.3836, 0.875, 0.1389], ["Sb", 0.6164, 0.125, 0.1389], ["Sb", 0.8836, 0.375, 0.1389], ["Sb", 0.6164, 0.625, 0.1389], ["Sb", 0.8836, 0.875, 0.1389], ["Ga", 0.9944, 0.0038, 0.095], ["In", 0.2484, 0.2554, 0.0887], ["Ga", 0.0009, 0.4982, 0.0897], ["In", 0.2599, 0.7445, 0.0926], ["Ga", 0.4985, 0.9966, 0.0906], ["In", 0.7484, 0.2554, 0.0906], ["Ga", 0.5033, 0.4943, 0.0909], ["In", 0.7532, 0.7506, 0.0903], ["Sb", 0.1181, 0.3858, 0.0365], ["Sb", 0.3771, 0.1177, 0.0431], ["Sb", 0.1284, 0.8917, 0.0537], ["Sb", 0.3893, 0.6179, 0.0432], ["Sb", 0.6216, 0.3808, 0.0389], ["Sb", 0.8839, 0.1249, 0.0461], ["Sb", 0.6204, 0.8761, 0.042], ["Sb", 0.8942, 0.6301, 0.0421], ["Ga", 0.0086, 0.2335, 0.9974], ["In", 0.2098, 0.0267, 0.996], ["Ga", 0.0391, 0.7593, 0.0071], ["In", 0.2318, 0.5451, 0.9888], ["Ga", 0.5154, 0.2242, 0.0005], ["In", 0.7373, 0.0241, 0.9963], ["Ga", 0.5271, 0.7241, 0.9982], ["In", 0.7371, 0.539, 0.9925], ["Sc", 0.2844, 0.7777, 0.8441], ["O", 0.1485, 0.055, 0.6989], ["O", 0.1858, 0.5007, 0.5838], ["O", 0.2116, 0.0773, 0.7808], ["O", 0.5934, 0.775, 0.8907], ["O", 0.5849, 0.3762, 0.5822], ["O", 0.6315, 0.6546, 0.9695], ["O", 0.9509, 0.4803, 0.5108], ["Sc", 0.5009, 0.876, 0.9178], ["Sc", 0.0479, 0.7265, 0.9219], ["Sc", 0.6678, 0.7349, 0.5541], ["O", 0.1597, 0.9815, 0.6243], ["O", 0.7335, 0.648, 0.7234], ["O", 0.7366, 0.7311, 0.6528], ["O", 0.0958, 0.2492, 0.798], ["Sc", 0.208, 0.9548, 0.8962], ["O", 0.728, 0.9827, 0.6518], ["O", 0.2374, 0.9128, 0.9538], ["O", 0.567, 0.079, 0.5794], ["O", 0.6499, 0.8741, 0.5838], ["O", 0.5151, 0.0233, 0.8952], ["O", 0.9372, 0.2617, 0.9506], ["Sc", 0.2623, 0.9791, 0.7332], ["Sc", 0.2798, 0.0712, 0.6512], ["O", 0.5368, 0.2911, 0.6734], ["O", 0.1216, 0.4843, 0.6612], ["O", 0.6174, 0.1279, 0.9783], ["O", 0.9627, 0.0941, 0.6453], ["O", 0.608, 0.3465, 0.8199], ["O", 0.3812, 0.4048, 0.4889], ["O", 0.0146, 0.5935, 0.8945], ["Sc", 0.5919, 0.399, 0.8743], ["O", 0.6461, 0.6044, 0.5892], ["O", 0.1794, 0.2021, 0.6237], ["O", 0.4321, 0.2425, 0.5479], ["Sc", 0.5989, 0.7075, 0.6876], ["O", 0.7939, 0.6409, 0.8619], ["O", 0.4267, 0.7484, 0.717], ["O", 0.584, 0.5605, 0.8776], ["Sc", 0.6759, 0.4894, 0.5472], ["Sc", 0.0104, 0.7535, 0.6105], ["O", 0.4473, 0.9942, 0.6416], ["Sc", 0.1618, 0.5997, 0.5391], ["O", 0.9356, 0.6155, 0.6432], ["O", 0.211, 0.2963, 0.7237], ["Sc", 0.5586, 0.1614, 0.9246], ["O", 0.1083, 0.1447, 0.9735], ["Sc", 0.9023, 0.8643, 0.5355], ["O", 0.8054, 0.0046, 0.9432], ["Sc", 0.3861, 0.8053, 0.5293], ["Sc", 0.6794, 0.647, 0.9088], ["Sc", 0.2894, 0.7607, 0.941], ["Sc", 0.8189, 0.2648, 0.9092], ["O", 0.0405, 0.8663, 0.5675], ["O", 0.7264, 0.1328, 0.5237], ["Sc", 0.6945, 0.2949, 0.6803], ["O", 0.9727, 0.7037, 0.7268], ["Sc", 0.7266, 0.6636, 0.7829], ["Sc", 0.1437, 0.9905, 0.5684], ["O", 0.999, 0.254, 0.7189], ["Sc", 0.855, 0.7587, 0.6949], ["O", 0.3349, 0.6496, 0.6398], ["O", 0.1632, 0.8746, 0.7557], ["Sc", 0.8927, 0.6183, 0.5363], ["O", 0.3618, 0.8629, 0.8932], ["O", 0.9845, 0.0586, 0.7654], ["O", 0.8239, 0.9844, 0.5751], ["Sc", 0.2793, 0.7416, 0.6835], ["O", 0.1858, 0.6899, 0.8135], ["Sc", 0.8826, 0.1069, 0.5434], ["O", 0.9193, 0.741, 0.5007], ["O", 0.2255, 0.4831, 0.8494], ["O", 0.8322, 0.5021, 0.5769], ["O", 0.8667, 0.2701, 0.793], ["O", 0.6584, 0.2714, 0.904], ["Sc", 0.6547, 0.2337, 0.5694], ["O", 0.6033, 0.8521, 0.7205], ["O", 0.7852, 0.1627, 0.6925], ["O", 0.5482, 0.57, 0.6592], ["O", 0.7445, 0.4488, 0.6619], ["O", 0.7274, 0.3528, 0.7343], ["Sc", 0.876, 0.1719, 0.746], ["O", 0.4336, 0.8368, 0.8214], ["O", 0.2996, 0.2926, 0.8153], ["Sc", 0.0415, 0.1665, 0.9155], ["O", 0.9879, 0.8551, 0.8015], ["O", 0.5765, 0.6883, 0.7922], ["O", 0.8544, 0.2129, 0.5875], ["O", 0.3014, 0.9022, 0.6832], ["O", 0.2118, 0.2892, 0.527], ["Sc", 0.1186, 0.1713, 0.743], ["O", 0.4149, 0.4936, 0.5945], ["Sc", 0.2769, 0.5075, 0.6318], ["Sc", 0.6675, 0.9865, 0.539], ["O", 0.1436, 0.6901, 0.9749], ["Sc", 0.8055, 0.1115, 0.6349], ["Sc", 0.4169, 0.0032, 0.8484], ["O", 0.798, 0.5113, 0.7813], ["O", 0.2935, 0.0763, 0.8718], ["O", 0.0255, 0.4397, 0.8282], ["Sc", 0.2811, 0.2284, 0.5797], ["Sc", 0.4906, 0.8095, 0.7644], ["Sc", 0.5255, 0.1351, 0.6436], ["Sc", 0.0278, 0.2071, 0.6116], ["Sc", 0.892, 0.3624, 0.5508], ["O", 0.125, 0.7278, 0.6488], ["O", 0.7338, 0.6247, 0.516], ["O", 0.7817, 0.5312, 0.9325], ["O", 0.8374, 0.7469, 0.5778], ["Sc", 0.4317, 0.0773, 0.5465], ["O", 0.9778, 0.8216, 0.9641], ["O", 0.0305, 0.6304, 0.5695], ["Sc", 0.1012, 0.9623, 0.7972], ["O", 0.4486, 0.2688, 0.7528], ["Sc", 0.0862, 0.2059, 0.5128], ["Sc", 0.5026, 0.8929, 0.6018], ["O", 0.1823, 0.7629, 0.8959], ["O", 0.3773, 0.6474, 0.8597], ["Sc", 0.0834, 0.3876, 0.7101], ["O", 0.9312, 0.9937, 0.503], ["Sc", 0.9741, 0.2815, 0.8382], ["O", 0.4999, 0.7421, 0.5629], ["Sc", 0.4504, 0.4012, 0.5456], ["Sc", 0.2165, 0.1737, 0.833], ["Sc", 0.5078, 0.4228, 0.6397], ["O", 0.8334, 0.8938, 0.7199], ["Sc", 0.3611, 0.2866, 0.7035], ["O", 0.4623, 0.1198, 0.811], ["O", 0.9289, 0.2441, 0.5103], ["O", 0.9871, 0.6399, 0.8076], ["O", 0.383, 0.1797, 0.6247], ["Sc", 0.48, 0.6448, 0.6126], ["O", 0.4594, 0.2468, 0.9523], ["O", 0.3851, 0.9246, 0.5647], ["Sc", 0.1071, 0.5832, 0.8461], ["O", 0.5281, 0.0027, 0.5072], ["O", 0.1998, 0.9144, 0.8393], ["Sc", 0.8748, 0.5227, 0.8856], ["O", 0.3504, 0.1227, 0.7049], ["O", 0.9437, 0.8132, 0.8881], ["O", 0.9118, 0.1764, 0.8787], ["O", 0.9449, 0.4829, 0.7178], ["Sc", 0.4664, 0.9086, 0.6905], ["Sc", 0.5176, 0.6978, 0.847], ["Sc", 0.9305, 0.9315, 0.926], ["O", 0.9311, 0.8523, 0.6489], ["Sc", 0.7429, 0.3627, 0.7919], ["O", 0.1146, 0.4714, 0.7591], ["O", 0.0451, 0.1188, 0.5616], ["Sc", 0.9021, 0.7534, 0.8368], ["O", 0.0071, 0.358, 0.5924], ["Sc", 0.0966, 0.7338, 0.7669], ["Sc", 0.7068, 0.0, 0.7105], ["O", 0.1325, 0.5888, 0.4818], ["O", 0.738, 0.3439, 0.5299], ["O", 0.3018, 0.58, 0.9354], ["O", 0.1201, 0.0977, 0.477], ["O", 0.7656, 0.0547, 0.762], ["O", 0.562, 0.0683, 0.7024], ["O", 0.5133, 0.7875, 0.6456], ["Sc", 0.7826, 0.8666, 0.6184], ["Sc", 0.3477, 0.5084, 0.8834], ["O", 0.3805, 0.8547, 0.4749], ["O", 0.7891, 0.7988, 0.7988], ["O", 0.3605, 0.4036, 0.6628], ["O", 0.8434, 0.3758, 0.8688], ["O", 0.7282, 0.8512, 0.5138], ["O", 0.4415, 0.7884, 0.9616], ["O", 0.4194, 0.9537, 0.749], ["Sc", 0.0382, 0.5023, 0.6094], ["Sc", 0.1764, 0.3882, 0.8032], ["Sc", 0.0617, 0.6248, 0.6876], ["Sc", 0.4548, 0.2815, 0.8116], ["Sc", 0.7904, 0.4933, 0.7164], ["Sc", 0.7757, 0.5812, 0.6259], ["O", 0.548, 0.4944, 0.5134], ["O", 0.6731, 0.2053, 0.6272], ["O", 0.1127, 0.236, 0.8725], ["O", 0.2576, 0.7179, 0.5254], ["O", 0.1831, 0.6718, 0.7214], ["Sc", 0.8632, 0.9336, 0.7733], ["O", 0.0605, 0.0107, 0.9081], ["Sc", 0.0459, 0.9759, 0.6636], ["O", 0.4432, 0.3831, 0.8678], ["Sc", 0.4676, 0.109, 0.7477], ["Sc", 0.9662, 0.5067, 0.7782], ["O", 0.2686, 0.0887, 0.5558]]}, "definitions": "The barrier for holes is the channel's valence edge less the insulator's, and that for electrons is the insulator's conduction edge less the channel's. By our own rule, the glass's valence edge passes over one filled level for every 20 anions, which in oxides usually puts it 0.2 to 0.7 eV under the highest, and with nitrogen can put it further. Its conduction edge passes over up to as many empty levels that are spread over fewer than ten atoms.", "notes_on_the_results": {"caveats": ["The channel has next to no gap in this calculation, and any that the real one has would lower the barrier for electrons."]}, "run_times": ["r²SCAN and HSE06 on the channel's crystal in our DFT code (8 atoms): 296 s on 16 vCPUs (Intel Xeon).", "melt, quench and vibrations of the glass with PET-MAD, 6 runs (105 atoms): 959 to 2,937 s each on 4 vCPUs (AMD EPYC, Intel Xeon).", "r²SCAN relaxation of the glass in our DFT code, 6 runs (105 atoms): 75 to 466 s each on 16 vCPUs (AMD EPYC, Intel Xeon).", "levels of the glass in our DFT code, once with HSE06 and twice with dielectric-dependent PBE0, 6 runs (105 atoms): 253 to 497 s each on 16 vCPUs (AMD EPYC).", "melt and quench of the insulator on the channel with PET-MAD, 10 runs (275 atoms): 616 to 1,248 s each on 16 vCPUs (AMD EPYC, Intel Xeon).", "r²SCAN relaxation of the stack in our DFT code, 10 runs (275 atoms): 329 to 1,040 s each on 16 vCPUs (AMD EPYC, Intel Xeon)."]}